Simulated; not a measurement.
{"formula": "C16H10Br2F4N2", "space_group": "P-1", "property": "Bader charges", "method": {"name": "r²SCAN+rVV10, with Bader's analysis of the density", "program": "our DFT code", "known_error": "In our tests on over 100 crystals, our DFT code's and VASP's mean charges of an element differed by 0.01 e in the median, and by about 0.3 e at most, in perchlorates, where our DFT code's match a calculation with all the electrons."}, "notes": ["Sites are numbered by element in the order of the structure's list, and are given only where an element's atoms differ by 0.05 e or more.", "A Bader charge is not an oxidation state: in a salt it's usually smaller, and in an alloy it also counts how the atoms share the space.", "Our own script averages the atoms' charges, and gives any maximum of the density on a bond between two like atoms of a non-metal or metalloid to those atoms.", "The remaining notes are on the crystal's structure and ground state.", "In a crystal of molecules, the gap in r²SCAN+rVV10 was typically 35 to 45% narrower than by G₀W₀ in our tests."], "structure": {"cell": {"a": 6.856, "b": 10.642, "c": 11.742, "alpha": 104.42, "beta": 103.59, "gamma": 101.66}, "sites": [["C", "2i", 0.098, 0.133, 0.329], ["C", "2i", 0.1141, 0.0678, 0.2147], ["C", "2i", 0.1512, 0.0815, 0.4263], ["C", "2i", 0.185, 0.9529, 0.1982], ["C", "2i", 0.2249, 0.9677, 0.4103], ["C", "2i", 0.2437, 0.9029, 0.2962], ["C", "2i", 0.2964, 0.4935, 0.6808], ["C", "2i", 0.3071, 0.5852, 0.6151], ["C", "2i", 0.3264, 0.7804, 0.2825], ["C", "2i", 0.329, 0.6913, 0.0693], ["C", "2i", 0.3414, 0.5363, 0.8075], ["C", "2i", 0.3624, 0.7216, 0.6799], ["C", "2i", 0.3602, 0.1871, 0.9216], ["C", "2i", 0.4001, 0.6727, 0.8719], ["C", "2i", 0.378, 0.1577, 0.8062], ["C", "2i", 0.4068, 0.7649, 0.8068], ["H", "2i", 0.0479, 0.2245, 0.342], ["H", "2i", 0.0746, 0.1096, 0.1397], ["H", "2i", 0.1367, 0.1308, 0.5151], ["H", "2i", 0.1974, 0.9038, 0.1083], ["H", "2i", 0.1718, 0.6247, 0.0327], ["H", "2i", 0.2028, 0.6863, 0.257], ["H", "2i", 0.2343, 0.155, 0.957], ["H", "2i", 0.2697, 0.9292, 0.4869], ["H", "2i", 0.2709, 0.089, 0.7202], ["H", "2i", 0.4392, 0.788, 0.3686], ["N", "2i", 0.4282, 0.7652, 0.1858], ["N", "2i", 0.4544, 0.7198, 1.0017], ["Br", "2i", 0.1359, 0.4033, 0.148], ["Br", "2i", 0.2422, 0.5247, 0.4419], ["F", "2i", 0.2431, 0.361, 0.6226], ["F", "2i", 0.33, 0.4462, 0.8681], ["F", "2i", 0.369, 0.8139, 0.6208], ["F", "2i", 0.4519, 0.8963, 0.8671]], "relaxed_in": "r²SCAN+rVV10", "starting_structure": "a measured one from the Crystallography Open Database"}, "values": {"mean_charges_e": {"C": 0.32, "H": 0.1, "N": -1.35, "Br": -0.34, "F": -0.68}, "charges_of_unlike_sites_e": {"C1": -0.04, "C2": -0.04, "C3": -0.05, "C4": -0.04, "C5": -0.05, "C6": -0.03, "C7": 0.64, "C8": 0.01, "C9": 0.33, "C10": 1.08, "C11": 0.67, "C12": 0.63, "C13": 0.41, "C14": 0.5, "C15": 0.42, "C16": 0.63, "H1": 0.07, "H2": 0.06, "H3": 0.06, "H4": 0.04, "H5": 0.25, "H6": 0.11, "H7": 0.16, "H8": 0.06, "H9": 0.14, "H10": 0.08, "Br1": -0.74, "Br2": 0.05}, "mean_basin_volumes_Å3": {"C": 9.7, "H": 6.4, "N": 10.7, "Br": 37.6, "F": 15.7}}, "ground_state": {"method": "r²SCAN+rVV10", "program": "our DFT code", "energy_above_hull_meV_per_atom": 338, "magnetic_order": "none"}, "notes_on_the_results": {"notes": ["The basins leave out 2% of the cell, where the density is under 0.001 electrons per bohr³."]}, "run_times": {"this_property": ["Our DFT code, r²SCAN+rVV10 single point with Bader charges (68 atoms, 60 k-points): 78 s on 16 vCPUs (Intel Xeon)."]}}